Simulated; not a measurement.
{"film": "hydrogenated amorphous silicon carbide (SiC:H) with 42% H", "guest": "Re", "charge": "0", "method": "Plane-wave PAW DFT in our DFT code, at Γ, in fixed periodic cells with one added atom of the guest. Many starts were proposed by a learned potential, and r²SCAN found every structure here, with a cutoff of 330 eV, coarse grids and a held total spin. Energies are single points at those structures, with a free spin and the program's search for lower electronic states, in r²SCAN, r²SCAN+rVV10 and PBEsol at 570 eV, and in HSE06 and DD-PBE0 at 510 eV. (The cutoffs are smooth, and the program's warnings quote their upper ends, 10% higher.) Another method may prefer another site, spin or path than r²SCAN's. DD-PBE0 is PBE0 with 1/ε∞ of exact exchange, here 0.24. A full shell with a wide gap was tested for a magnetic state only in r²SCAN. There is no spin–orbit coupling, and no thermal or zero-point term. A cell's highest filled and lowest empty Kohn–Sham levels are given where they lie at the guest, shifted for its images, which can put them outside the gap.", "cells": "The film is modelled by 5 periodic cells, with no surface, which were chosen from 12 for a low energy and a wide gap. Each was built from chosen groups, with no dangling bond, by Wooten, Winer and Weaire's bond switching on our own rough springs, at a chosen 1.95 g/cm³, so its chemistry is assumed, and a deposited film has more defects. The learned potential PET-MAD-S 1.6 then relaxed each, with or without a brief anneal, and kept whichever of 70 or more local disturbances lowered it, and r²SCAN+rVV10 relaxed it to zero stress. This record uses 3 of them.", "check_against_measurements": "This film and charge haven't been checked. In the method's main check, which it missed, singly charged ions' barriers in SiO₂ and As₂Se₃ were about a quarter too low. Six looser comparisons were from 56% too low to 31% too high, and four disputed or doubtful measurements were missed by factors of 2 to 9.", "known_errors": "Cells' barriers scatter by a median 21% of their mean. A missed chain leaves a barrier too high, and a missed site too low. Searched twice as hard from another seed, 11 barriers under 2.8 eV moved by a mean of 7% (37% at worst). Higher ones are usually too high: 11 moved by a mean of 12% (39% at worst), mostly downwards. The RPA, at r²SCAN's structures, differed from 113 full shells' barriers by a mean of 4%, and VASP's r²SCAN from 14 barriers by 1%. In cells four times as large, 9 barriers at charge +1 moved by a mean of 1.4%, and 3 other saddles weren't found again. Real films have rarer and deeper traps, and other defects, than a few small cells do.", "film_alone": {"atoms_in_a_cell": {"Si": 40, "C": 44, "H": 60}, "density_g_per_cm3": 1.98, "r²SCAN_permittivity_at_Γ_as_a_median_of_three_cells": {"static": 5.76, "optical": 4.25}, "gap_at_Γ_eV": {"r²SCAN": 3.09, "r²SCAN+rVV10": 3.06, "PBEsol": 2.67, "HSE06": 3.7, "DD-PBE0": 4.37}}, "definitions": "A cell's barrier is the highest top on the lowest chain of hops found that takes the guest from its lowest site to a site at least 10 Å away, and counts from the lowest site. The search, in r²SCAN, pulled the guest from the low sites in many directions, ran elastic bands between some of them, converged the saddles that mattered, and relaxed to both sides of each. The other methods were run only at the first site and r²SCAN's one or two highest tops, so they can miss their own highest. It's that atom's own barrier, with no field and no other defect. The charge is the whole cell's, and the barrier has no correction for its images. The film's strain energy is that of its atoms as they stand, with the guest taken away, over the untouched film. Its lasting change compares the last site with the first, each emptied and relaxed. Two of the film's atoms count as bonded up to 0.33 Å over their covalent radii's sum, unless both are Si, Ge, B or P and they share two or more N, O or C neighbours. A bond is listed as broken or made only if their distance also changes by over 0.5 Å, and a metal's contacts with metals, Si or Ge aren't listed.", "this_charge's_mean_energy_over_the_stablest_at_mid-gap_eV": {"r²SCAN": 0.0, "HSE06": 0.0}, "mean_barrier_eV": {"r²SCAN": 3.81, "r²SCAN+rVV10": 3.81, "PBEsol": 3.79, "HSE06": 3.89, "DD-PBE0": 3.9}, "methods_spread_percent_of_r²SCAN's": 3, "methods_agree_on_the_cells'_order": true, "rates": {"about": "log₁₀ of the rate a second of such a move, from each method's mean barrier, with an assumed prefactor of 10¹³ a second, no field, and the film and the charge unchanged. An error of 0.2 eV is 1.5 powers of ten at 400 °C.", "100 °C": {"r²SCAN": -38.5, "r²SCAN+rVV10": -38.5, "PBEsol": -38.2, "HSE06": -39.5, "DD-PBE0": -39.7, "r²SCAN's_slowest_and_fastest_cells": [-40.8, -34.7]}, "400 °C": {"r²SCAN": -15.5, "r²SCAN+rVV10": -15.5, "PBEsol": -15.4, "HSE06": -16.1, "DD-PBE0": -16.2, "r²SCAN's_slowest_and_fastest_cells": [-16.8, -13.4]}}, "by_cell": {"cell 1": {"search": "12 paths that a learned potential proposed, 1151 pulls (524 of them drawing together atoms of the film that had lost a bond) and 40 bands met 676 sites and 136 converged saddles, in 67,679 force calls, of which the last 7,824 gained little or nothing.", "barrier_eV": {"r²SCAN": 3.53, "r²SCAN+rVV10": 3.53, "PBEsol": 3.2, "HSE06": 3.44, "DD-PBE0": 3.44}, "r²SCAN": {"lowest_site": {"film's_bonds_changed": {"broken": {"Si–H": 3, "Si–Si": 1, "Si–C": 2, "C–H": 4}, "made": {"Si–H": 2, "Si–C": 1, "C–H": 3}}, "neighbours_Å": "H 1.64, H 1.66, H 2.21, C 2.22, Si 2.24, Si 2.45, Si 2.48", "cell's_moment_μB": 1.0, "guest's_Hirshfeld_moment_μB": 0.05, "highest_filled_level": {"over_the_film's_valence_edge_eV": -0.02, "share_on_the_guest": 0.07}, "lowest_empty_level": {"over_the_film's_valence_edge_eV": 1.76, "share_on_the_guest": 0.04}, "film's_strain_energy_eV": 7.8, "atoms_within_3.6_Å_of_the_guest_xyz": "H -1.31 -0.98 0.12; H -0.11 -1.02 1.30; H 1.70 -0.81 1.16; C 0.90 1.92 -0.67; Si -0.03 -1.59 -1.58; Si -1.92 0.75 -1.31; Si -1.96 0.78 1.31; C 2.41 0.03 1.08; Si 2.52 1.07 -0.49; H 2.24 0.69 1.92; H -1.17 -2.81 0.78; C -3.27 0.39 -0.03; H -2.21 -0.14 2.46; Si 1.53 -0.46 -2.98; Si 0.22 2.40 -2.39; C -1.51 2.54 -1.71; Si 0.87 3.38 0.53"}, "highest_top": {"distance_from_the_lowest_site_Å": 4.0, "film's_bonds_changed_since_then": {"broken": {"Si–H": 1, "Si–C": 1, "C–H": 1}, "made": {"Si–Si": 1, "Si–H": 1, "Si–C": 2}}, "neighbours_Å": "H 1.60, H 1.60, H 1.62, C 2.10, Si 2.38, C 2.50", "cell's_moment_μB": 1.0, "guest's_Hirshfeld_moment_μB": 0.8, "lowest_empty_level": {"over_the_film's_valence_edge_eV": 1.47, "share_on_the_guest": 0.52}, "film's_strain_energy_eV": 9.9, "atoms_within_3.6_Å_of_the_guest_xyz": "H -0.74 1.40 0.24; H -1.60 -0.01 -0.14; H -0.62 0.45 -1.43; C 1.41 1.43 -0.65; H 2.10 1.11 0.17; Si -0.32 0.06 2.36; C -0.52 -1.75 1.71; C -0.43 -0.84 -2.71; H -0.87 1.82 -2.21; H 2.28 -0.70 -1.95; Si -1.77 -2.60 0.59; H 2.11 0.21 2.39; H -0.30 2.35 2.21; Si 2.24 0.76 -2.27; H -3.28 -0.57 0.41; H -2.58 0.82 -2.09; C 1.34 0.36 3.14"}, "hops": [{"top_eV": 2.75, "top_is": "the highest point of a pull or a band, as no saddle converged", "neighbours_at_the_top_Å": "H 1.64, H 1.66, H 1.70, Si 2.28, Si 2.29, C 2.38, Si 2.44", "next_site_eV": 0.53, "neighbours_there_Å": "H 1.66, H 1.66, H 1.69, H 2.11, C 2.13, Si 2.39, Si 2.47", "guest_moves_Å": 1.6, "film's_largest_move_Å": 2.1, "lesser_sites_passed": 2}, {"top_eV": 3.53, "neighbours_at_the_top_Å": "H 1.60, H 1.60, H 1.62, C 2.10, Si 2.38, C 2.50", "next_site_eV": 1.6, "neighbours_there_Å": "H 1.63, H 1.72, C 1.90, H 1.93, Si 2.46", "guest_moves_Å": 4.2, "film's_largest_move_Å": 4.3, "lesser_sites_passed": 8}, {"top_eV": 3.46, "neighbours_at_the_top_Å": "H 1.70, H 1.72, H 1.96, C 2.06, Si 2.27, H 2.31, C 2.46", "next_site_eV": 2.51, "neighbours_there_Å": "H 1.62, H 1.65, H 1.85, H 1.91, C 2.20, C 2.21, C 2.49, Si 2.71", "guest_moves_Å": 3.2, "film's_largest_move_Å": 2.9, "lesser_sites_passed": 7}, {"top_eV": 3.5, "neighbours_at_the_top_Å": "H 1.62, H 1.68, H 1.92, C 2.27, Si 2.39, Si 2.43", "next_site_eV": 1.59, "neighbours_there_Å": "H 1.62, H 1.65, H 2.10, C 2.23, C 2.27, Si 2.36, C 2.79", "guest_moves_Å": 1.4, "film's_largest_move_Å": 1.7, "lesser_sites_passed": 2}, {"top_eV": 3.04, "neighbours_at_the_top_Å": "H 1.67, H 1.76, C 2.06, C 2.26, Si 2.28, Si 2.39", "next_site_eV": 0.97, "neighbours_there_Å": "H 1.68, H 1.88, C 2.08, Si 2.32, Si 2.38, Si 2.38, C 2.40, Si 2.43", "guest_moves_Å": 3.3, "film's_largest_move_Å": 3.3, "lesser_sites_passed": 6}, {"top_eV": 3.3, "neighbours_at_the_top_Å": "H 1.70, C 2.04, C 2.05, C 2.34, Si 2.35, Si 2.37, Si 2.40, Si 2.58", "next_site_eV": 3.01, "neighbours_there_Å": "H 1.70, C 2.02, C 2.09, Si 2.33, C 2.34, Si 2.36, Si 2.38", "guest_moves_Å": 0.2, "film's_largest_move_Å": 1.9}], "film's_bonds_changed_at_the_end": {"broken": {"Si–H": 3, "Si–Si": 1, "Si–C": 4, "C–H": 4}, "made": {"Si–H": 4, "Si–Si": 2, "Si–C": 3, "C–H": 5}}, "lasting_change_in_the_film_eV": 2.68}}, "cell 2": {"search": "18 paths that a learned potential proposed, 517 pulls (195 of them drawing together atoms of the film that had lost a bond) and 22 bands met 267 sites and 67 converged saddles, in 27,176 force calls, of which the last 7,649 gained little or nothing. It had gone on from a lower site that was found after it first ended.", "barrier_eV": {"r²SCAN": 3.92, "r²SCAN+rVV10": 3.92, "PBEsol": 3.98, "HSE06": 4.04, "DD-PBE0": 4.06}, "r²SCAN": {"lowest_site": {"film's_bonds_changed": {"broken": {"Si–C": 2, "Si–Si": 1, "Si–H": 1, "C–H": 1}, "made": {"Si–C": 2}}, "neighbours_Å": "H 1.65, H 1.67, C 2.11, Si 2.37, Si 2.39, Si 2.48, C 2.54", "cell's_moment_μB": 1.0, "guest's_Hirshfeld_moment_μB": 0.68, "lowest_empty_level": {"over_the_film's_valence_edge_eV": 1.19, "share_on_the_guest": 0.47}, "film's_strain_energy_eV": 6.66, "atoms_within_3.6_Å_of_the_guest_xyz": "H 0.70 -1.32 -0.70; H 0.32 0.30 -1.61; C 0.04 -1.20 1.74; Si -2.21 0.56 0.63; Si -1.34 -1.09 -1.65; Si -0.42 2.43 -0.17; C -1.04 1.71 1.56; H 2.53 -0.38 -0.28; Si 0.06 0.44 2.61; H 2.32 1.24 0.36; C 2.99 0.61 -0.26; H 1.65 1.05 -2.70; Si -1.52 -2.32 1.89; C -2.95 -1.72 -0.90; H 0.50 3.51 0.25; C -2.11 0.06 -2.91"}, "highest_top": {"distance_from_the_lowest_site_Å": 5.4, "film's_bonds_changed_since_then": {"broken": {"Si–C": 4}, "made": {"Si–C": 2, "Si–Si": 1, "Si–H": 1, "C–H": 1}}, "neighbours_Å": "C 1.82, Si 2.38, Si 2.41", "cell's_moment_μB": 1.0, "guest's_Hirshfeld_moment_μB": 0.93, "highest_filled_level": {"over_the_film's_valence_edge_eV": 0.48, "share_on_the_guest": 0.65}, "lowest_empty_level": {"over_the_film's_valence_edge_eV": 1.41, "share_on_the_guest": 0.33}, "film's_strain_energy_eV": 6.22, "atoms_within_3.6_Å_of_the_guest_xyz": "C 1.77 0.12 0.43; Si -0.43 -0.20 -2.33; Si -1.40 -0.08 1.95; H 2.18 -0.21 1.39; Si 2.60 1.63 -0.27; H 2.48 -1.14 -1.56; C -0.97 1.77 2.44; C 0.95 -3.04 -0.06; C -0.39 -1.41 2.83; Si 1.53 -2.22 -1.77; Si -0.88 2.70 -1.65; Si -0.12 -2.86 1.63; H 0.55 -0.93 3.14; C -2.22 -0.52 -2.45; C -0.22 1.55 -3.00; H -3.35 0.25 0.64; Si 0.94 2.37 2.35; C 1.70 2.96 0.69; C -2.51 2.35 -0.74; C -3.20 -0.48 1.44; H 1.78 1.25 2.85"}, "hops": [{"top_eV": 3.71, "neighbours_at_the_top_Å": "H 1.73, H 2.11, H 2.16, C 2.17, Si 2.29, Si 2.36, Si 2.56", "next_site_eV": 1.81, "neighbours_there_Å": "H 1.63, H 1.74, H 2.15, C 2.21, Si 2.31, C 2.41, Si 2.42", "guest_moves_Å": 3.0, "film's_largest_move_Å": 2.5, "lesser_sites_passed": 7}, {"top_eV": 2.66, "neighbours_at_the_top_Å": "H 1.66, H 1.68, H 1.80, C 2.35, Si 2.36, Si 2.38, C 2.68", "next_site_eV": 1.86, "neighbours_there_Å": "H 1.67, H 1.68, H 1.70, H 2.10, Si 2.38, Si 2.40, C 2.49", "guest_moves_Å": 1.5, "film's_largest_move_Å": 1.1, "lesser_sites_passed": 1}, {"top_eV": 3.47, "neighbours_at_the_top_Å": "H 1.68, H 1.79, H 1.96, C 2.12, Si 2.42", "next_site_eV": 1.37, "neighbours_there_Å": "C 1.84, C 2.03, Si 2.45, Si 2.50, Si 2.69", "guest_moves_Å": 2.0, "film's_largest_move_Å": 3.7, "lesser_sites_passed": 5}, {"top_eV": 3.92, "neighbours_at_the_top_Å": "C 1.82, Si 2.38, Si 2.41", "next_site_eV": 1.07, "neighbours_there_Å": "H 1.63, C 2.03, C 2.11, Si 2.30, Si 2.41", "guest_moves_Å": 4.4, "film's_largest_move_Å": 2.2, "lesser_sites_passed": 5}, {"top_eV": 1.93, "neighbours_at_the_top_Å": "H 1.66, H 1.90, H 1.98, C 2.17, H 2.20, Si 2.25, Si 2.65", "next_site_eV": 1.04, "neighbours_there_Å": "H 1.64, H 1.70, H 1.84, C 2.16, H 2.29, Si 2.39, Si 2.40", "guest_moves_Å": 1.2, "film's_largest_move_Å": 1.7, "lesser_sites_passed": 1}, {"top_eV": 2.48, "neighbours_at_the_top_Å": "H 1.64, H 1.70, H 2.03, Si 2.34, Si 2.34, C 2.48", "next_site_eV": 2.3, "neighbours_there_Å": "H 1.63, H 1.66, H 1.94, Si 2.32, Si 2.39, C 2.71", "guest_moves_Å": 1.0, "film's_largest_move_Å": 1.2}], "film's_bonds_changed_at_the_end": {"broken": {"Si–C": 2, "Si–H": 2}, "made": {"Si–C": 2, "Si–Si": 1, "Si–H": 1, "C–H": 1}}, "lasting_change_in_the_film_eV": -0.78}}, "cell 3": {"search": "4 paths that a learned potential proposed, 541 pulls (233 of them drawing together atoms of the film that had lost a bond) and 38 bands met 417 sites and 51 converged saddles, in 39,260 force calls, of which the last 4,557 gained little or nothing.", "barrier_eV": {"r²SCAN": 3.98, "r²SCAN+rVV10": 3.98, "PBEsol": 4.18, "HSE06": 4.21, "DD-PBE0": 4.21}, "r²SCAN": {"lowest_site": {"film's_bonds_changed": {"broken": {"Si–C": 2, "Si–H": 1}, "made": {"Si–C": 1}}, "neighbours_Å": "H 1.66, H 1.73, Si 2.25, Si 2.26, Si 2.44, C 2.53, C 2.61, Si 2.76", "cell's_moment_μB": 1.0, "guest's_Hirshfeld_moment_μB": 0.06, "highest_filled_level": {"over_the_film's_valence_edge_eV": 0.53, "share_on_the_guest": 0.37}, "film's_strain_energy_eV": 5.16, "atoms_within_3.6_Å_of_the_guest_xyz": "H 0.19 -1.01 -1.30; H -1.15 -1.30 0.03; Si 2.15 -0.16 -0.64; Si 0.73 -0.22 2.13; Si 0.75 2.12 -0.95; C -0.21 1.58 1.97; C -1.27 2.16 -0.72; Si -1.72 -1.11 1.64; Si -1.88 1.68 1.12; H -0.42 -0.26 -2.83; H -2.47 -0.88 -1.66; H 2.61 -0.54 -2.01; C -3.07 0.14 1.35; C -0.70 -0.77 3.23; Si -2.14 1.42 -2.29; H 0.85 -3.24 -0.94; C -0.85 0.58 -3.37; H 0.08 -3.01 1.89"}, "highest_top": {"distance_from_the_lowest_site_Å": 10.2, "film's_bonds_changed_since_then": {"broken": {"Si–H": 3, "C–H": 1}, "made": {"Si–Si": 1, "Si–H": 2}}, "neighbours_Å": "H 1.61, H 1.65, H 1.68, H 1.80, C 2.44", "cell's_moment_μB": 1.0, "guest's_Hirshfeld_moment_μB": 0.83, "film's_strain_energy_eV": 8.97, "atoms_within_3.6_Å_of_the_guest_xyz": "H 1.04 1.18 -0.36; H -0.53 1.53 -0.36; H 0.68 -0.02 -1.53; H -0.67 0.03 1.67; H 1.06 -0.10 2.09; Si 0.06 -1.92 -1.42; C 0.42 -2.37 0.38; H -0.44 -2.27 1.03; Si -2.27 0.82 1.06; Si 2.06 -1.84 1.14; H -2.07 -2.19 0.51; H 1.49 1.26 -2.50; C 3.17 -0.75 0.07; C 1.67 -0.85 2.68; H -2.49 1.84 -1.21; H 2.15 2.01 1.59"}, "hops": [{"top_eV": 3.29, "top_is": "the highest point of a pull or a band, as no saddle converged", "neighbours_at_the_top_Å": "H 1.68, H 1.72, Si 2.35, Si 2.39", "next_site_eV": 0.28, "neighbours_there_Å": "H 1.62, H 1.63, H 2.07, H 2.25, H 2.35, Si 2.38", "guest_moves_Å": 1.9, "film's_largest_move_Å": 0.5, "lesser_sites_passed": 3}, {"top_eV": 2.32, "neighbours_at_the_top_Å": "H 1.63, H 1.67, H 1.92, H 1.94, H 2.21, C 2.34, Si 2.37, Si 2.43", "next_site_eV": 0.62, "neighbours_there_Å": "H 1.62, H 1.67, H 1.72, C 2.23, Si 2.39, Si 2.39", "guest_moves_Å": 3.8, "film's_largest_move_Å": 4.0, "lesser_sites_passed": 7}, {"top_eV": 3.57, "top_is": "the highest point of a pull or a band, as no saddle converged", "neighbours_at_the_top_Å": "H 1.59, H 1.62, C 2.10, Si 2.38, Si 2.43", "next_site_eV": 0.22, "neighbours_there_Å": "H 1.61, H 1.65, H 1.68, C 2.16, Si 2.42, Si 2.47", "guest_moves_Å": 0.3, "film's_largest_move_Å": 1.9}, {"top_eV": 3.16, "neighbours_at_the_top_Å": "H 1.65, H 1.71, H 1.72, C 2.19", "next_site_eV": 2.2, "neighbours_there_Å": "H 1.61, H 1.65, H 1.69, C 2.27, Si 2.41, Si 2.56", "guest_moves_Å": 1.5, "film's_largest_move_Å": 2.8, "lesser_sites_passed": 2}, {"top_eV": 3.87, "neighbours_at_the_top_Å": "H 1.62, H 1.64, H 1.64, H 2.03, H 2.21, Si 2.50", "next_site_eV": 2.49, "neighbours_there_Å": "H 1.64, H 1.65, H 1.69, H 1.77, H 1.95, H 2.24", "guest_moves_Å": 4.4, "film's_largest_move_Å": 4.2, "lesser_sites_passed": 4}, {"top_eV": 3.98, "top_is": "the highest point of a pull or a band, as no saddle converged", "neighbours_at_the_top_Å": "H 1.61, H 1.65, H 1.68, H 1.80, C 2.44", "next_site_eV": 2.75, "neighbours_there_Å": "H 1.61, H 1.61, H 1.63, H 1.65, H 1.97, C 2.28, H 2.33, Si 2.42", "guest_moves_Å": 0.3, "film's_largest_move_Å": 2.7}], "film's_bonds_changed_at_the_end": {"broken": {"Si–H": 4, "C–H": 1}, "made": {"Si–Si": 1, "Si–H": 2}}, "lasting_change_in_the_film_eV": 0.93}}}, "doubts": ["Some of these results are doubtful; see the notes after them."], "notes_on_the_results": {"doubts": ["In cell 1 the guest leaves the film damaged, so a lower way probably exists, which may be a collective one.", "At the lowest site in cell 3, in r²SCAN, r²SCAN+rVV10 and PBEsol, a hole lies in the film, or in a new bond between its anions.", "At the lowest site in cell 3, in HSE06 and DD-PBE0, much of the spin lies in the film, away from the guest.", "At the highest top in cell 3, in r²SCAN, r²SCAN+rVV10 and PBEsol, a hole lies in the film, or in a new bond between its anions.", "At the highest top in cell 3, in HSE06 and DD-PBE0, much of the spin lies in the film, away from the guest.", "The highest top in cell 3 is the highest point of a pull or a band, as no saddle converged, so it's rough.", "In cell 3 the guest leaves the film damaged, so a lower way probably exists, which may be a collective one.", "In the single step over the highest top in cell 3, one of the film's atoms moves 2.7 Å, and the guest only 0.3 Å. That may be what frees the guest, or a lower chain may avoid it."]}, "run_times": ["further relaxations at one charge, in r²SCAN at the searches' cutoff, in our DFT code, 3 runs (145 atoms): 137 to 203 s each on one H100.", "a stretch of the search for hops, in r²SCAN at the searches' cutoff, in our DFT code, 15 runs (145 atoms): 298 to 4,252 s each on one H100.", "searches for saddles and their ends with a learned potential, and not DFT, 8 runs (145 atoms): 187 to 886 s each on one shared H100.", "saddles from proposed paths, in r²SCAN at the searches' cutoff, in our DFT code, 4 runs (145 atoms): 336 to 636 s each on one H100.", "bands that could complete a lower chain, in r²SCAN at the searches' cutoff, in our DFT code, 5 runs (145 atoms): 82 to 180 s each on one H100.", "single points in r²SCAN, with the search for lower states, in our DFT code, 12 runs (144 to 145 atoms): 40 to 769 s each on 8 vCPUs (AMD EPYC 9755).", "single points in r²SCAN, then r²SCAN+rVV10, then PBEsol, with the search for lower states, in our DFT code, 8 runs (145 atoms): 177 to 297 s each on 8 vCPUs (AMD EPYC 9755).", "single points in HSE06, then DD-PBE0, with the search for lower states, in our DFT code, 8 runs (145 atoms): 24 to 34 s each on one H100.", "relaxations of the film with the guest taken out, in r²SCAN at the searches' cutoff, in our DFT code, 4 runs (144 atoms): 193 to 433 s each on 4 vCPUs (AMD EPYC 9755)."]}